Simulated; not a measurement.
{"formula": "C11H9N3O4", "space_group": "P2_1/m", "property": "electric field gradients and quadrupole couplings", "method": {"name": "r²SCAN+rVV10", "program": "dft", "known_error": "In our tests on 74 crystals, 83 quadrupole couplings of various elements lay typically 10% from the measured ones, and within 25% four times in five, though small ones can be far off."}, "notes": ["The gradients are for atoms at rest. Vzz is the tensor's principal value of largest size. A coupling is the size of eQVzz/h, for the isotope's tabulated quadrupole moment Q (Stone, IAEA, INDC(NDS)-0833, 2021). A site's number counts its element's sites in the structure's order.", "Our tests had no ²H, and no ¹⁴N in a molecule. Where water or a CH₃, NH₃ or NH₄ group turns, a measured coupling is an average, and can be far smaller.", "The remaining notes are on the crystal's structure and ground state.", "The gap in r²SCAN+rVV10 is typically 20 to 30% too narrow, by our tests."], "caution": "Some of these results are doubtful; see the notes after them.", "structure": {"cell": {"a": 9.16, "b": 6.498, "c": 9.49, "beta": 117.5}, "sites": [["C", "2e", 0.0355, 0.25, 0.1592], ["C", "2e", 0.0838, 0.25, 0.028], ["C", "2e", 0.1101, 0.25, 0.4222], ["C", "2e", 0.4225, 0.25, 0.8333], ["C", "2e", 0.8704, 0.25, 0.1258], ["C", "2e", 0.8995, 0.25, 0.5233], ["C", "2e", 0.9447, 0.25, 0.3889], ["C", "4f", 0.4412, 0.5691, 0.2917], ["C", "4f", 0.4689, 0.0651, 0.7916], ["H", "2e", 0.2054, 0.25, 0.5442], ["H", "2e", 0.3488, 0.25, 0.8958], ["H", "2e", 0.6713, 0.25, 0.6063], ["H", "2e", 0.7742, 0.25, 0.004], ["H", "2e", 0.9879, 0.25, 0.7926], ["H", "4f", 0.3965, 0.067, 0.3251], ["H", "4f", 0.4315, 0.5809, 0.8189], ["O", "2e", 0.0206, 0.25, 0.6612], ["O", "2e", 0.2273, 0.25, 0.054], ["O", "2e", 0.7501, 0.25, 0.4886], ["O", "2e", 0.9555, 0.25, 0.8871], ["N", "2e", 0.1562, 0.25, 0.3084], ["N", "2e", 0.6, 0.25, 0.6686], ["N", "2e", 0.8247, 0.25, 0.2397]], "relaxed_in": "r²SCAN+rVV10", "starting_structure": "a measured one from the Crystallography Open Database"}, "values": {"sites": {"C1": {"Vzz_1e21_V_per_m2": 2.6, "asymmetry": 0.49}, "C2": {"Vzz_1e21_V_per_m2": 3.42, "asymmetry": 0.67}, "C3": {"Vzz_1e21_V_per_m2": 3.45, "asymmetry": 0.6}, "C4": {"Vzz_1e21_V_per_m2": 4.52, "asymmetry": 0.14}, "C5": {"Vzz_1e21_V_per_m2": 3.35, "asymmetry": 0.54}, "C6": {"Vzz_1e21_V_per_m2": 3.54, "asymmetry": 0.22}, "C7": {"Vzz_1e21_V_per_m2": 2.89, "asymmetry": 0.47}, "C8": {"Vzz_1e21_V_per_m2": -3.41, "asymmetry": 0.82}, "C9": {"Vzz_1e21_V_per_m2": 3.4, "asymmetry": 0.21}, "H1": {"Vzz_1e21_V_per_m2": 2.83, "asymmetry": 0.05, "isotope": "2H", "quadrupole_coupling_size_MHz": 0.196, "highest_NQR_line_MHz": 0.149}, "H2": {"Vzz_1e21_V_per_m2": 2.63, "asymmetry": 0.04, "isotope": "2H", "quadrupole_coupling_size_MHz": 0.182, "highest_NQR_line_MHz": 0.138}, "H3": {"Vzz_1e21_V_per_m2": 1.71, "asymmetry": 0.19, "isotope": "2H", "quadrupole_coupling_size_MHz": 0.118, "highest_NQR_line_MHz": 0.094}, "H4": {"Vzz_1e21_V_per_m2": 2.86, "asymmetry": 0.06, "isotope": "2H", "quadrupole_coupling_size_MHz": 0.198, "highest_NQR_line_MHz": 0.151}, "H5": {"Vzz_1e21_V_per_m2": 1.17, "asymmetry": 0.22, "isotope": "2H", "quadrupole_coupling_size_MHz": 0.081, "highest_NQR_line_MHz": 0.065}, "H6": {"Vzz_1e21_V_per_m2": 2.73, "asymmetry": 0.08, "isotope": "2H", "quadrupole_coupling_size_MHz": 0.189, "highest_NQR_line_MHz": 0.145}, "H7": {"Vzz_1e21_V_per_m2": 2.84, "asymmetry": 0.07, "isotope": "2H", "quadrupole_coupling_size_MHz": 0.197, "highest_NQR_line_MHz": 0.151}, "O1": {"Vzz_1e21_V_per_m2": -11.5, "asymmetry": 0.74, "isotope": "17O", "quadrupole_coupling_size_MHz": 7.09, "highest_NQR_line_MHz": 1.96}, "O2": {"Vzz_1e21_V_per_m2": -14.9, "asymmetry": 0.04, "isotope": "17O", "quadrupole_coupling_size_MHz": 9.24, "highest_NQR_line_MHz": 2.77}, "O3": {"Vzz_1e21_V_per_m2": -12.8, "asymmetry": 0.5, "isotope": "17O", "quadrupole_coupling_size_MHz": 7.94, "highest_NQR_line_MHz": 2.28}, "O4": {"Vzz_1e21_V_per_m2": 11.8, "asymmetry": 0.15, "isotope": "17O", "quadrupole_coupling_size_MHz": 7.29, "highest_NQR_line_MHz": 2.18}, "N1": {"Vzz_1e21_V_per_m2": -10.3, "asymmetry": 0.48, "Vzz_axis": "at 57° to its shortest bond (to C)", "isotope": "14N", "quadrupole_coupling_size_MHz": 5.09, "highest_NQR_line_MHz": 4.43}, "N2": {"Vzz_1e21_V_per_m2": -2.23, "asymmetry": 0.82, "Vzz_axis": "towards a neighbouring H", "isotope": "14N", "quadrupole_coupling_size_MHz": 1.1, "highest_NQR_line_MHz": 1.05}, "N3": {"Vzz_1e21_V_per_m2": -10.7, "asymmetry": 0.49, "Vzz_axis": "at 58° to its shortest bond (to C)", "isotope": "14N", "quadrupole_coupling_size_MHz": 5.27, "highest_NQR_line_MHz": 4.6}}}, "ground_state": {"method": "r²SCAN+rVV10", "program": "dft", "energy_above_hull_meV_per_atom": 232, "magnetic_order": "none"}, "notes_on_the_results": {"notes": ["By Löwdin's projections, N1's p orbital along the axis of Vzz holds 1.61 electrons, and the two across it 1.12 each on average; N2's p orbital along the axis of Vzz holds 1.37 electrons, and the two across it 1.27 each on average; N3's p orbital along the axis of Vzz holds 1.61 electrons, and the two across it 1.11 each on average. These counts move charge from anions to cations, so they compare only between sites with like neighbours, and to about 0.03 electron. In our tests such counts followed large changes of a gradient, but not always those of about 10%.", "Where the asymmetry is near 1, Vzz's sign and axis say little.", "The remaining notes are on the crystal's structure and ground state.", "Its volume ends 6% smaller than in the measured structure from which it began. The calculation leaves out thermal and zero-point expansion."]}, "run_times": {"this_property": ["r²SCAN+rVV10 single point with electric field gradients (54 atoms, 80 k-points): 16 s on 16 vCPUs (AMD EPYC).", "r²SCAN+rVV10 single point (54 atoms, 80 k-points): 33 s on 16 vCPUs (AMD EPYC).", "Together these used 13 vCPU-minutes."]}}